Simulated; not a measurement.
{"material": "amorphous Al₇₂Si₂₂Ba₆ oxide", "family": "silicate glasses and oxynitrides", "design": {"base": "Al", "second": "Si", "second_percent": 22, "third": "Ba", "third_percent": 6, "fourth": null, "fourth_percent": 0, "nitrogen": 0}, "nominal_atomic_percent": {"Al": 27.91, "Ba": 2.33, "O": 61.24, "Si": 8.53}, "method": "One cell of this glass, which learned potentials quenched from the melt and DFT then relaxed. One cell's values scatter about the glass's. Springs kept the hot anions from pairing. So fast a quench leaves more disorder than a real glass has, and the composition may really crystallise or unmix. VASP then calculated the cells in r²SCAN+rVV10 at one k-point, without spin. A cell counts as relaxed if no force is over 0.15 eV/Å. A learned potential proposes how the ions follow a strain or a field, and directions in which it slides are pinned. That can leave one cell's modulus a fifth too high. The moduli are Voigt's averages, an upper bound. Neighbours are counted within 1.32 times the cation's usual distance to its three nearest anions, and their means are over the cations. The mean bond length averages each kind of bond's median. The formation energy is from the elements' crystals and molecules, whose runs had their own cutoff and k-meshes, with no correction. The electrons' responses are plain r²SCAN's. The spectrum is of independent electrons on a finer mesh, with the empty bands raised by HSE06's shift. Tauc's line is fitted where α is 30,000 to 200,000 per cm, and no gap is given where it ends well below the cells' lowest transitions. The index is at 633 nm, from ε∞ in a finite field, with that spectrum's dispersion.", "check_against_measurements": {"summary": "Against measurements on dense films and bulk glasses of oxides and oxynitrides, this method's mean error, and its root-mean-square error in a change, were: density 1% low and 5% (45 cases); Young's modulus 18% low and 21% (29 cases); index 1% high and 3% (34 cases); dielectric constant κ 3% low and 37% (76 cases); Tauc gap 13% low and 23% (31 cases, and 1 with no value). Over amorphous materials of all sorts, they were 1% high and 2% for 50 bond lengths, and 1% high and 13% for 53 coordination numbers. No formation energy or thermal conductivity was compared.", "properties": {"density": {"bar": "met", "least_change_taken_as_resolved": "12%"}, "Young's modulus": {"bar": "missed, with an error in a change of 21% (23% among films), against a bar of 11% and 64% for predicting no change", "least_change_taken_as_resolved": "26%"}, "refractive index": {"bar": "missed, with an error in a change of 4.1% among films, against a bar of 3.5% and 19% for predicting no change", "least_change_taken_as_resolved": "7%"}, "dielectric constant κ": {"bar": "missed, with an error in a change of 37% (45% among films), against a bar of 15% and 90% for predicting no change", "least_change_taken_as_resolved": "57%"}, "Tauc gap": {"bar": "missed, with an error in a change of 23%, against a bar of 9% and 39% for predicting no change", "least_change_taken_as_resolved": "26%"}, "mean bond length": {"bar": "missed, with an error in a change of 2.7% among films, against a bar of 2% and 22% for predicting no change", "least_change_taken_as_resolved": "4%"}, "mean coordination number": {"bar": "missed, with an error in a change of 13% (15% among films), against a bar of 10% and 69% for predicting no change", "least_change_taken_as_resolved": "17%"}}}, "atoms_in_the_cell": {"Al": 28, "Ba": 2, "O": 62, "Si": 9}, "density_g_per_cm3": 3.098, "youngs_modulus_gpa": 103.91, "mean_coordination": 4.513, "mean_bond_length_angstrom": 1.866, "formation_energy_ev_per_atom": -3.153, "static_dielectric_constant": 8.384, "refractive_index": 1.632, "tauc_gap_ev": 5.735, "bulk_modulus_gpa": 68.958, "shear_modulus_gpa": 41.602, "electronic_dielectric_constant": 2.626, "hse06_gap_between_levels_at_gamma_ev": 4.92, "failures": [], "structure_from_the_learned_potential": {"cubic_cell_side_angstrom": 10.693, "positions_angstrom": {"Al": [[7.57, 9.689, 5.765], [7.001, 7.934, 1.827], [6.485, 2.499, 1.612], [9.793, 2.551, 4.736], [3.797, 0.682, 8.798], [7.919, 10.557, 0.389], [3.676, 4.218, 2.154], [4.854, 9.203, 0.33], [10.634, 10.373, 5.804], [7.747, 6.874, 4.733], [9.356, 2.752, 1.548], [4.958, 8.216, 5.677], [9.27, 9.155, 3.305], [4.185, 2.413, 4.174], [4.81, 3.099, 10.275], [3.009, 10.673, 5.801], [1.728, 9.662, 3.217], [6.286, 10.592, 8.438], [3.613, 0.918, 1.44], [9.011, 9.142, 8.347], [6.861, 4.947, 2.507], [1.247, 9.822, 8.4], [1.941, 4.581, 0.108], [4.998, 5.209, 4.998], [1.347, 2.275, 2.309], [10.065, 4.289, 9.345], [10.151, 9.002, 0.773], [5.387, 2.444, 7.25]], "Ba": [[0.819, 6.208, 2.883], [1.52, 2.97, 7.206]], "O": [[4.183, 10.038, 1.645], [7.657, 9.965, 7.501], [8.364, 7.568, 8.128], [8.099, 2.45, 4.702], [1.862, 8.306, 8.935], [6.68, 9.157, 0.581], [4.767, 7.69, 7.291], [1.473, 9.982, 5.017], [6.985, 2.689, 7.826], [6.674, 5.532, 4.2], [2.71, 1.001, 10.457], [3.958, 7.808, 10.557], [3.379, 6.036, 8.742], [1.885, 0.536, 2.456], [10.379, 5.087, 7.737], [7.918, 3.622, 2.239], [5.144, 0.691, 7.406], [9.193, 9.689, 4.975], [2.717, 8.241, 3.133], [10.544, 1.393, 5.796], [3.934, 4.163, 4.124], [0.872, 9.896, 0.345], [8.846, 9.81, 1.766], [9.089, 2.846, 9.433], [4.212, 9.638, 5.223], [7.497, 6.201, 1.33], [0.191, 8.818, 2.769], [9.119, 9.595, 10.024], [8.031, 1.494, 1.188], [6.143, 6.046, 8.767], [6.741, 0.224, 4.995], [9.792, 4.57, 0.777], [1.687, 4.024, 1.824], [3.314, 2.383, 2.54], [5.825, 1.88, 3.257], [8.104, 7.827, 3.253], [0.286, 1.858, 0.796], [8.587, 5.552, 9.628], [10.418, 2.561, 3.079], [10.488, 9.51, 7.377], [5.063, 1.743, 0.698], [4.822, 5.036, 6.738], [7.954, 5.248, 6.998], [7.282, 0.819, 9.59], [4.384, 6.873, 4.628], [3.11, 1.655, 5.329], [3.627, 4.143, 0.249], [9.763, 7.255, 0.767], [6.778, 8.13, 5.515], [5.413, 7.669, 2.412], [1.023, 3.814, 9.576], [0.617, 0.706, 9.004], [2.604, 0.01, 7.584], [9.358, 6.499, 5.33], [4.19, 2.545, 8.656], [5.479, 4.112, 1.953], [10.186, 4.102, 5.435], [3.389, 5.957, 2.366], [1.716, 6.321, 0.03], [6.594, 3.334, 10.31], [4.919, 10.15, 9.494], [5.577, 2.638, 5.509]], "Si": [[6.7, 1.758, 4.631], [7.692, 6.153, 8.338], [2.707, 7.198, 9.766], [9.511, 5.233, 6.377], [1.042, 0.743, 10.548], [3.983, 7.278, 3.019], [8.918, 5.922, 0.515], [7.55, 2.462, 9.303], [4.745, 6.212, 7.893]]}}, "structure_relaxed_by_dft": {"cubic_cell_side_angstrom": 10.683, "positions_angstrom": {"Al": [[7.558, 9.684, 5.756], [7.003, 7.93, 1.827], [6.487, 2.507, 1.594], [9.788, 2.555, 4.74], [3.79, 0.688, 8.785], [7.91, 10.546, 0.386], [3.676, 4.22, 2.147], [4.85, 9.193, 0.322], [10.617, 10.365, 5.8], [7.736, 6.866, 4.738], [9.354, 2.748, 1.55], [4.948, 8.204, 5.67], [9.265, 9.138, 3.304], [4.178, 2.413, 4.16], [4.809, 3.112, 10.262], [3.001, 10.666, 5.794], [1.728, 9.655, 3.21], [6.272, 10.58, 8.423], [3.62, 0.917, 1.437], [9.0, 9.136, 8.34], [6.853, 4.948, 2.505], [1.244, 9.809, 8.393], [1.934, 4.574, 0.117], [4.999, 5.194, 4.995], [1.351, 2.272, 2.313], [10.062, 4.282, 9.354], [10.143, 8.995, 0.777], [5.377, 2.458, 7.235]], "Ba": [[0.819, 6.198, 2.898], [1.51, 2.949, 7.219]], "O": [[4.206, 10.033, 1.65], [7.64, 9.948, 7.492], [8.352, 7.561, 8.139], [8.096, 2.45, 4.684], [1.858, 8.294, 8.925], [6.673, 9.139, 0.568], [4.765, 7.677, 7.284], [1.467, 9.985, 5.006], [6.976, 2.69, 7.811], [6.667, 5.52, 4.203], [2.71, 1.004, 10.443], [3.95, 7.795, 10.561], [3.368, 6.029, 8.736], [1.887, 0.533, 2.441], [10.371, 5.088, 7.747], [7.923, 3.635, 2.227], [5.132, 0.705, 7.399], [9.179, 9.684, 4.969], [2.715, 8.236, 3.127], [10.522, 1.394, 5.806], [3.926, 4.165, 4.109], [0.873, 9.884, 0.337], [8.824, 9.796, 1.77], [9.088, 2.836, 9.41], [4.201, 9.627, 5.219], [7.495, 6.194, 1.336], [0.194, 8.818, 2.752], [9.113, 9.592, 10.017], [8.029, 1.493, 1.182], [6.131, 6.033, 8.774], [6.722, 0.228, 4.993], [9.8, 4.562, 0.764], [1.691, 4.018, 1.832], [3.313, 2.38, 2.53], [5.821, 1.881, 3.241], [8.101, 7.81, 3.258], [0.286, 1.86, 0.8], [8.569, 5.532, 9.624], [10.414, 2.555, 3.084], [10.474, 9.502, 7.37], [5.057, 1.754, 0.689], [4.826, 5.017, 6.738], [7.942, 5.24, 6.992], [7.271, 0.813, 9.578], [4.379, 6.858, 4.627], [3.114, 1.654, 5.321], [3.619, 4.143, 0.248], [9.753, 7.252, 0.757], [6.764, 8.124, 5.509], [5.422, 7.654, 2.419], [1.031, 3.798, 9.573], [0.615, 0.71, 8.991], [2.595, 0.013, 7.572], [9.352, 6.507, 5.337], [4.191, 2.555, 8.648], [5.479, 4.108, 1.946], [10.183, 4.106, 5.433], [3.384, 5.956, 2.351], [1.703, 6.312, 0.036], [6.596, 3.326, 10.305], [4.905, 10.141, 9.48], [5.571, 2.65, 5.492]], "Si": [[6.694, 1.762, 4.62], [7.681, 6.141, 8.336], [2.699, 7.187, 9.764], [9.507, 5.234, 6.382], [1.039, 0.746, 10.538], [3.983, 7.272, 3.015], [8.911, 5.914, 0.513], [7.547, 2.454, 9.285], [4.74, 6.199, 7.893]]}}, "run_times": ["melt and quench on the learned potential PET-MAD-S 1.6 (with VASP's single points, to correct its pressure), 6 runs (98 to 101 atoms): 3,388 to 5,693 s each on 4 vCPUs (AMD EPYC, Intel Xeon).", "r²SCAN+rVV10 relaxation in VASP, 6 runs (98 to 101 atoms): 222 to 682 s each on 16 vCPUs (AMD EPYC, Intel Xeon).", "r²SCAN response to a field in VASP, 4 runs (98 to 101 atoms): 839 to 1,186 s each on 16 vCPUs (AMD EPYC).", "r²SCAN+rVV10 force constants in VASP, 4 runs (98 to 101 atoms): 568 to 653 s each on 16 vCPUs (AMD EPYC).", "r²SCAN+rVV10 elastic constants in VASP, 6 runs (98 to 101 atoms): 532 to 971 s each on 16 vCPUs (AMD EPYC, Intel Xeon).", "HSE06 levels in VASP, 4 runs (98 to 101 atoms): 102 to 196 s each on 16 vCPUs (AMD EPYC, Intel Xeon).", "r²SCAN optical spectrum in VASP, 4 runs (98 to 101 atoms): 385 to 841 s each on 16 vCPUs (AMD EPYC)."]}